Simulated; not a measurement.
{"formula": "Hf2VPt", "space_group": "P4/mmm", "property": "plasma frequency and Fermi velocity", "method": {"name": "r²SCAN", "program": "The DFT code and BoltzTraP2 26.3.1", "known_error": "In our tests on 28 metals, its plasma frequencies missed the measured ones by 13% in the median and were mostly too high, most of all in the magnets Fe and FeSn, at 1.7 and 2.6 times the measured."}, "notes": ["BoltzTraP2 interpolated the bands from 256 irreducible k-points. The sums over the Fermi surface are at 300 K, without spin–orbit coupling. The plasma frequency is Drude's, unscreened. All electrons are taken to have one mean free path λ, which isn't calculated. Correlations that make electrons heavier are left out.", "These are the figures of the magnetic order that is given, and can change much with that order.", "The remaining notes are on the crystal's structure and ground state.", "r²SCAN can give a metal moments that are too large, or that the real one lacks, and can choose the wrong order."], "structure": {"cell": {"a": 3.37, "c": 6.365}, "sites": [["Hf", "2g", 0, 0, 0.248], ["V", "1c", 0.5, 0.5, 0], ["Pt", "1d", 0.5, 0.5, 0.5]], "relaxed_in": "r²SCAN", "starting_structure": "a calculated one from the Alexandria database"}, "values": {"plasma_frequency_eV": 4.27, "rms_fermi_velocity_1e5_m_per_s": 4.3, "resistivity_times_mean_free_path_1e-16_ohm_m2": 12.9, "lowest_plasma_frequency_eV": 3.62, "highest_plasma_frequency_eV": 4.56, "resistivity_times_mean_free_path_along_best_axis_1e-16_ohm_m2": 11.9, "resistivity_times_mean_free_path_along_worst_axis_1e-16_ohm_m2": 15.6, "spin_polarisation_of_current_percent": -7}, "ground_state": {"method": "r²SCAN", "program": "dft", "energy_above_hull_meV_per_atom": 59, "magnetic_order": "ferromagnetic"}, "notes_on_the_results": {"notes": ["The plasma frequency is 4.56 eV in the ab plane and 3.62 along c, with a root mean square of 4.27.", "The resistivity times λ is 11.9 × 10⁻¹⁶ Ω m² in the ab plane and 15.6 along c, with a harmonic mean of 12.9.", "The mean plasma frequency is 2.91 eV for the majority spin and 3.12 eV for the minority spin, which add in squares. In these sums the two spins have 0.19 and 0.49 states per eV and atom, with root-mean-square velocities of 5.53 and 3.71 × 10⁵ m/s. With one relaxation time, the current's spin polarisation is 7%, in favour of the minority spin."]}, "run_times": {"this_property": ["r²SCAN single point with band energies, 3 runs (4 atoms, 3,200 k-points, spin-polarised): from 13 s (bands at 256 k-points) to 32 s (bands at 108 k-points) on 16 vCPUs, summing to 75 s.", "BoltzTraP2, band interpolation and Boltzmann transport, 2 runs (4 atoms, 8 bands): 9 s (108 irreducible k-points) and 10 s (256 irreducible k-points) on 4 vCPUs (Intel Xeon).", "Together these used 21 vCPU-minutes."]}}